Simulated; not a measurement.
{"step": "CHOH* → HCO* + H*", "face": "CoSi(100)", "about": "Part of a network of reactions for the thermal atomic layer deposition of CoSi on itself. The slab was cut from the crystal at rev-vdW-DF2's lattice (a = 4.419 Å), and is 7.5 Å thick, with its lowest 50% of atoms held and Co and Si outermost. In rev-vdW-DF2 it had the lowest surface energy, by only 1 to 3%, of 29 endings of 6 low-index faces that aren't polar, each in its smallest cell, at chemical potentials midway between those of the film's equilibria with its two neighbouring solids. In rev-vdW-DF2's tests of this slab with Cl, CO and an adatom, a finer k-mesh than the energies' moved an energy of adsorption by up to 0.008 eV (0.5%), a wider cell (where the site was the same) by 0.005 eV (0.3%), and more held layers by 0.01 eV (0.7%), where the percentages are of those energies' mean size. The clean slab has no moment in rev-vdW-DF2, but r²SCAN+rVV10 has a magnetic state that is 20 meV an atom lower, which isn't used.", "method": "Plane-wave PAW DFT in our DFT code. rev-vdW-DF2 made the structures and vibrations, from starts that learned potentials proposed, and r²SCAN+rVV10, optB88-vdW and RPBE are single points on those structures. optB88-vdW is close kin to rev-vdW-DF2, so their agreement shows little, and RPBE has no dispersion, so it binds large fragments too weakly. A star marks what is adsorbed. Each fragment is alone in its cell on a clean face, where a film that grows is crowded and rough. Energies are electronic, with no zero-point energy unless they say so. The slab is Co48Si48, with its lowest 48 atoms held, in a cell of 1.17 nm² by 22.5 Å, with a dipole correction. Its k-mesh is 2×2 shifted for structures and 3×3 for energies, which are extrapolated from a Gaussian smearing of 0.2 eV. Each energy had a search for lower electronic states. rev-vdW-DF2's also tested for a magnet, and the other methods have spin only where it found one. Wavenumbers are with the slab held still, so by the reduced mass the stretch of a bond to one of its atoms is too low, by up to about half where that atom is much the lighter. Reactants and products are each at their lowest found, and apart, from runs that aren't among those timed here. Atoms count as bonded within 1.22 times the sum of their covalent radii plus 0.1 Å, and hollows of different stacking aren't told apart.", "search": "The learned potential PET-MAD began 18 scans and 40 guesses with the bonds half made, and refined the lowest, which it also tried at 24 other places. Another learned potential climbed from 32 copies of the lowest tops. DFT tried 3 of the lowest paths, and a lower one may exist. Moves between sites and conformers are taken to be faster than the step. One calculator jumped between all these structures, which is the likely cause of any warning on its trajectory's energy.", "known_errors": ["Against 15 barriers of small molecules on Ru, Rh, Ir and NiAl, derived from measurements (three are those of functionals that match molecular beams, one of them RPBE), the mean absolute error was 0.41 eV (46% of the mean size) in rev-vdW-DF2, 0.50 (55%) in r²SCAN+rVV10, 0.35 (39%) in optB88-vdW and 0.16 (18%) in RPBE. On average rev-vdW-DF2 put the 7 from the gas 0.56 eV (77%) too low, the 5 splittings on the surface 0.29 eV (31%) too low and the 3 recombinations 0.28 eV (22%) too high. In rev-vdW-DF2, 29 differences between them of over 0.2 eV (0.87 on average) were 58% off, and 86% had the right sign. So rev-vdW-DF2 missed our pass mark (0.2 eV and 25%, with differences under 50% off and 85% right in sign). RPBE met it. Trends between faces are barely tested. No measured case had a halogen, a precursor or a large ligand, or was on Mo or a silicide.", "A random 162 steps were searched again on PET-MAD alone, about three times as hard and from another seed. In rev-vdW-DF2 its top was over 0.1 eV lower (about 14% of a typical barrier) in 24, and that much higher in 11. Only 10 of the lower ones were converged saddles that lead to the products, and those were at most 0.5 eV lower.", "As a test of the program alone, VASP made r²SCAN+rVV10 single points on the same structures for 1099 steps of smaller fragments without spin. Its barriers differed from our DFT code's by a mean 0.004 eV (0.6% of their mean size), and by at most 0.03."], "outcome": "The top is a saddle that was converged on DFT's forces, with a negative curvature along its mode. DFT relaxations from its two sides gave the structures before and after it. Those could stop at 0.05 eV/Å, so either may be a shelf and no true minimum.", "top_above_the_reactants_eV": {"rev-vdW-DF2": 0.45, "r²SCAN+rVV10": 0.61, "optB88-vdW": 0.45, "RPBE": 0.42, "range": "0.19 eV, 39% of their mean size (0.16 eV without RPBE)"}, "reaction_energy_eV": {"rev-vdW-DF2": -0.41, "r²SCAN+rVV10": -0.39, "optB88-vdW": -0.45, "RPBE": -0.41, "range": "0.06 eV, 14% of their mean size (0.06 eV without RPBE)", "signs": "agree"}, "rates": {"about": "By transition-state theory, at kT/h over the highest in free energy of the top and the two sides, with no tunnelling, diffusion or count of equivalent paths. Where two fragments meet, a constant is per site, and is to be multiplied by both coverages. The adsorbate's atoms vibrate harmonically on a rigid slab, with imaginary modes and those under 50 cm⁻¹ raised to that, which understates the entropy of what is loosely bound.", "°C": [200, 300, 400], "forward": {"rev-vdW-DF2_zero_point_change_to_the_top_eV": -0.21, "rev-vdW-DF2_prefactor_over_the_top_at_300_°C_per_s": "1.1e+13", "log10_rate_constant_per_s": {"rev-vdW-DF2": [10.4, 10.9, 11.3], "r²SCAN+rVV10": [8.7, 9.5, 10.1], "optB88-vdW": [10.4, 10.9, 11.3], "RPBE": [10.7, 11.2, 11.5], "range": [2.0, 1.7, 1.4], "range_without_RPBE": [1.7, 1.4, 1.2]}}, "backward": {"rev-vdW-DF2_zero_point_change_to_the_top_eV": -0.07, "rev-vdW-DF2_prefactor_over_the_top_at_300_°C_per_s": "1.9e+13", "log10_rate_constant_per_s": {"rev-vdW-DF2": [4.9, 6.4, 7.5], "r²SCAN+rVV10": [3.3, 5.1, 6.4], "optB88-vdW": [4.4, 6.0, 7.2], "RPBE": [5.1, 6.6, 7.6], "range": [1.8, 1.5, 1.2], "range_without_RPBE": [1.6, 1.3, 1.1]}}}, "in_rev-vdW-DF2": {"apart": {"CHOH*": "C to 1 Co and 1 Si", "HCO*": "C to 1 Co and 1 Si; O to 1 Si", "H*": "H to 1 Co and 1 Si"}, "along_the_path": {"before": {"eV_against_the_top_on_the_structures_mesh": -0.45, "parting_O3–H4_Å": 0.99, "bonded": "C to 1 Co"}, "top": {"eV_against_the_top_on_the_structures_mesh": 0.0, "parting_O3–H4_Å": 1.38, "bonded": "C to 1 Co; H to 1 Co"}, "after": {"eV_against_the_top_on_the_structures_mesh": -0.39, "parting_O3–H4_Å": 3.05, "bonded": "C to 1 Co; H to 1 Co and 1 Si"}}, "at_the_top": {"bonds_to_the_slab_Å": {"C1–Co(s)": [1.85], "H4–Co(s)": [1.79]}, "own_bonds_Å": {"C1–H2": 1.12, "C1–O3": 1.25}, "bader_charge_e": -0.2, "bader_charges_e": {"C1": 0.62, "H2": 0.07, "O3": -1.04, "H4": 0.15}, "work_function_eV": {"clean": 4.79, "with_it": 4.78}, "d_band_centre_of_the_bonded_atoms_when_clean_eV": -1.05, "largest_move_of_a_slab_atom_Å": 0.18, "wavenumbers_cm-1": "1145i 95 208 254 356 484 688 813 1037 1214 1480 2803", "structure_Å": "C1 0.00 0.00 1.76; H2 -0.56 -0.53 2.57; O3 0.83 0.83 2.21; H4 1.51 1.47 1.20; Co(s) -0.51 -0.56 0.08; Co(s) 2.43 2.46 0.03"}}, "run_times": ["a search for a fragment's poses with the learned potential PET-MAD (100 atoms): 325 s on 16 vCPUs (AMD EPYC).", "a search for a step's saddles with the learned potential PET-MAD (100 atoms): 961 s on 16 vCPUs (AMD EPYC).", "rev-vdW-DF2 search for a saddle and its ends in our DFT code, with the learned potential PET-MAD choosing the steps, 2 runs (100 atoms): 612 to 678 s each on 16 vCPUs (AMD EPYC).", "rev-vdW-DF2 relaxation of a slab in our DFT code (96 atoms): 26 s on 16 vCPUs (AMD EPYC).", "rev-vdW-DF2 single point on a slab in our DFT code, with a search for lower electronic states, 3 runs (96 to 100 atoms): 20 to 583 s each on 16 vCPUs (AMD EPYC, Intel Xeon).", "r²SCAN+rVV10 single point on a slab in our DFT code, with a search for lower electronic states, 2 runs (96 to 100 atoms): 140 to 230 s each on 16 vCPUs (AMD EPYC).", "optB88-vdW single point on a slab in our DFT code, with a search for lower electronic states, 2 runs (96 to 100 atoms): 38 to 75 s each on 16 vCPUs (AMD EPYC).", "RPBE single point on a slab in our DFT code, with a search for lower electronic states, 2 runs (96 to 100 atoms): 33 to 64 s each on 16 vCPUs (AMD EPYC).", "searches for saddles and their ends with a learned potential, and not DFT (100 atoms): 9 s on one shared H100.", "rev-vdW-DF2 force constants of an adsorbate by finite differences in our DFT code (100 atoms): 501 s on 16 vCPUs (AMD EPYC)."]}